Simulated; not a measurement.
{"molecule": "AlH(NH3)", "what": "The cross section and rate for the ionisation of amminehydridoaluminium by electrons, with its polarisability, in the gas", "formula": "H4AlN", "ligands": {"NH3": "ammine"}, "about": "Each species is calculated as one molecule in vacuum, in its lowest form found. Molecules are chosen to fill series, and some have never been made.", "series": ["The ions of MH(NH3), in the gas", "The ions of Al(NH3)X, in the gas", "The ions of AlHL (L neutral), in the gas", "The ions of AlHₙ(NH3), in the gas"], "method": {"structure": "The lowest form found of the neutral, a singlet, from starts that the learned potential OrbMol-v2 proposed. It was relaxed in ωB97X-D3(BJ), in PySCF.", "cross_section": "The binary-encounter-Bethe (BEB) model of Kim and Rudd (Phys. Rev. A 50, 3954), a formula with no fitted constant, on the binding and kinetic energies of Hartree–Fock orbitals from PySCF 2.15.1. Those are in def2-TZVP. The level with the largest share (96%) of the orbital that ωB97X-D3(BJ)'s ion lacks is moved to ωB97M-V's vertical ionisation energy, as is any that lies above that, and the others keep Hartree–Fock's energies, which are often too deep. The rates depend strongly on those levels, so they're rougher than the peak. It's the total over all the ions that a collision gives, but leaves out excitation followed by autoionisation. Orbitals of like energies are listed together. Atoms beyond Ne have that basis uncontracted, and SBKJC core potentials, after Huo and Kim (Chem. Phys. Lett. 319, 576). Ionisation from those cores is left out.", "on_G₀W₀'s_levels": "The same sum, on ωB97X-D3(BJ)'s orbitals in that basis, with their binding energies from PySCF's G₀W₀ (density-fitted, by analytic continuation), and with no level moved. Each estimates a band of the photoelectron spectrum, without spin–orbit coupling, though beyond about 20 eV a real band often breaks up into satellites. Levels that DFT puts deeper than 40 eV only keep DFT's energies, and are marked so. A level's make-up is Löwdin's, in the free atoms' orbitals.", "dipole_and_polarisability": "ωB97M-V without its VV10 term, in PySCF, with all electrons in x2c-TZVPPall and diffuse functions. The polarisability is the electronic part alone, from the dipole in small static fields."}, "checks_against_measurements": ["On 13 measured peak cross sections of main-group molecules (etchants, CO2 and halides of Si, Ga, Ge and Sn), BEB on Hartree–Fock's levels is off by a mean of 1.54 Å² (20.6%), and it misses the limits that were set beforehand (20% in values, 50% in their differences, and 85% of those with the right sign). Its mean signed error is -9.8%, and its largest is 3.71 Å². Its differences between related molecules are 38% off, and 10 of the 11 that are clearly not zero have the right sign. On those 13, BEB on G₀W₀'s levels is off by 22.7%, and misses the limits too. On 7 more (alcohols, oxides of nitrogen and C2H2), which are too few to judge, the two are off by 12.5% and 20.6%, or 16.1% and 19.5% with a rough value for SiMe4.", "The rates, and the cross sections away from the peak, aren't checked.", "On 240 measured photoelectron bands up to 20 eV, of 50 small closed-shell molecules with no metal (matched in order), G₀W₀ is off by a mean of 0.24 eV (1.6%) and at most 1.0 eV, which passes the limit of 3% that was set beforehand. On 58 measured first bands of closed shells, many with heavy atoms, G₀W₀ is off by a mean of 0.15 eV (1.3%) and at most 0.5 eV, which passes the limit of 3% that was set beforehand. Radicals' aren't checked.", "On 16 measured polarisabilities (of hydrides, halides, three metallocenes and OsO4), ωB97M-V is off by a mean of 0.31 Å³ (3.6%), which passes the limit of 6% that was set beforehand, as do its trends. It had no case like this one, so this counts as unchecked."], "vertical_ionisation_energy_eV": {"ωB97M-V": 6.85, "PBE0-D3(BJ)": 6.73, "r²SCAN-D4": 6.62, "B2GP-PLYP-D3(BJ)": 6.73, "CCSD(T)": 6.9}, "Hartree–Fock_orbitals_[binding_eV,kinetic_eV,electrons]": [[6.5, 9.1, 2, "moved to the ionisation energy"], [11.4, 17.4, 2], [15.6, 31.9, 2], [19.2, 36.1, 4], [33.2, 49.1, 2], [425.0, 601.9, 2]], "BEB_cross_section_Å²": {"8 eV": 0.739, "10 eV": 1.92, "12 eV": 2.89, "15 eV": 4.2, "20 eV": 5.73, "30 eV": 7.47, "50 eV": 8.2, "70 eV": 7.91, "100 eV": 7.17, "200 eV": 5.2, "500 eV": 2.87, "1000 eV": 1.7}, "its_peak": {"eV": 50, "Å²": 8.2}, "BEB_rate_coefficient_for_Maxwellian_electrons_m³_per_s": {"kT = 2 eV": {"value": 1.9e-15, "with_the_methods'_highest_and_lowest_ionisation_energies": [1.9e-15, 2.3e-15]}, "kT = 3 eV": {"value": 8.1e-15, "with_the_methods'_highest_and_lowest_ionisation_energies": [7.9e-15, 9.2e-15]}, "kT = 5 eV": {"value": 2.9e-14, "with_the_methods'_highest_and_lowest_ionisation_energies": [2.9e-14, 3.2e-14]}, "kT = 10 eV": {"value": 9.3e-14, "with_the_methods'_highest_and_lowest_ionisation_energies": [9.2e-14, 9.8e-14]}}, "on_G₀W₀'s_levels": {"G₀W₀_levels_[binding_eV,kinetic_eV,electrons,make-up]": [[6.9, 9.9, 2, "42% Al 3p, 41% Al 3s"], [10.9, 19.7, 2, "45% H 1s, 22% Al 3s"], [14.4, 29.8, 2, "66% N 2p, 20% Al 3s"], [18.3, 36.8, 4, "66% N 2p, 31% H 1s"], [29.4, 49.9, 2, "60% N 2s, 34% H 1s"], [393.6, 601.4, 2, "100% N 1s", "DFT's"]], "BEB_cross_section_Å²": {"8 eV": 0.677, "10 eV": 1.81, "12 eV": 2.84, "15 eV": 4.18, "20 eV": 5.86, "30 eV": 7.7, "50 eV": 8.52, "70 eV": 8.25, "100 eV": 7.48, "200 eV": 5.44, "500 eV": 3.0, "1000 eV": 1.78}, "its_peak": {"eV": 50, "Å²": 8.52}, "BEB_rate_coefficient_for_Maxwellian_electrons_m³_per_s": {"kT = 2 eV": 1.8e-15, "kT = 3 eV": 7.9e-15, "kT = 5 eV": 2.9e-14, "kT = 10 eV": 9.4e-14}, "agreement": "Its first level, at 6.89 eV, is 1% above ωB97M-V's vertical ionisation energy. Its peak is 4% above that on Hartree–Fock's levels, and its rate at kT = 3 eV is 3% below theirs."}, "in_ωB97M-V": {"dipole_moment_D": 4.83, "mean_polarisability_Å³": 10.1}, "atoms_in_ωB97X-D3(BJ)_Å": "Al 0.000 0.000 0.000; H -0.284 -0.623 1.524; N -0.180 -2.148 -0.582; H -1.094 -2.486 -0.295; H 0.509 -2.683 -0.061; H -0.058 -2.337 -1.570", "run_times": ["ωB97X-D3(BJ) relaxations of a neutral species, with its vibrations, and its single points in four functionals and with spin–orbit coupling, and its ions at that structure, its Hartree–Fock orbitals and its dipole in small fields, in PySCF (6 atoms): 95 s on 4 vCPUs (Intel Xeon).", "ωB97X-D3(BJ) single points of a neutral and its cation, with the neutral's Hartree–Fock orbitals and G0W0 levels, in PySCF (6 atoms): 12 s on 4 vCPUs (Intel Xeon)."]}